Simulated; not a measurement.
{"formula": "Mg6AgAu5", "space_group": "Cmmm", "property": "Bader charges", "method": {"name": "r²SCAN, with Bader's analysis of the density", "program": "our DFT code", "known_error": "In our tests on over 100 crystals, our DFT code's and VASP's mean charges of an element differed by 0.01 e in the median, and by about 0.3 e at most, in perchlorates, where our DFT code's match a calculation with all the electrons."}, "notes": ["Sites are numbered by element in the order of the structure's list, and are given only where an element's atoms differ by 0.05 e or more.", "A Bader charge is not an oxidation state: in a salt it's usually smaller, and in an alloy it also counts how the atoms share the space.", "Our own script averages the atoms' charges, and gives any maximum of the density on a bond between two like atoms of a non-metal or metalloid to those atoms.", "Electrons between the atoms, as in an electride, count as an atom's unless the density has a maximum there.", "The values leave out spin–orbit coupling."], "structure": {"cell": {"a": 4.649, "b": 13.975, "c": 6.488}, "sites": [["Mg", "4k", 0, 0, 0.2569], ["Mg", "8n", 0, 0.3312, 0.2494], ["Ag", "2b", 0.5, 0, 0], ["Au", "2c", 0.5, 0, 0.5], ["Au", "4i", 0, 0.1604, 0], ["Au", "4j", 0, 0.1684, 0.5]], "relaxed_in": "r²SCAN", "starting_structure": "a calculated one from the Alexandria database"}, "values": {"mean_charges_e": {"Mg": 1.61, "Ag": -1.01, "Au": -1.73}, "charges_of_unlike_sites_e": {"Au1": -1.79, "Au2": -1.81, "Au3": -1.62}, "mean_basin_volumes_Å3": {"Mg": 5.8, "Ag": 25.3, "Au": 30.2}}, "ground_state": {"method": "r²SCAN", "program": "our DFT code", "energy_above_hull_meV_per_atom": 1, "magnetic_order": "none"}, "run_times": {"this_property": ["Our DFT code, r²SCAN single point with Bader charges (12 atoms, 432 k-points): 13 s on 16 vCPUs (AMD EPYC)."]}}